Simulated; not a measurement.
{"formula": "CaAuF5", "space_group": "P-1", "property": "infrared spectrum", "method": {"name": "r²SCAN, from the harmonic vibrations at Γ and the Born charges", "program": "dft", "known_error": "In our tests of r²SCAN on 200 measured infrared and Raman lines of 41 crystals, half of the frequencies were within 1.6% and nine in ten within 7%, soft ones worst, but no intensity was compared with a measurement."}, "notes": ["By symmetry, the optical modes are 6Ag, seen in Raman spectra alone; and 12Au, seen in infrared spectra alone.", "Only a few kinds of bond are examined in naming a mode's motion, so it may also stretch others.", "The lines are at their harmonic, transverse frequencies. Stability away from Γ wasn't calculated. Intensities are areas, averaged over directions and for a mole of the formula as it's written. A relative one has the largest as 100, and is null where symmetry forbids the line. Only the main shares of the kinetic energy are given.", "The values leave out spin–orbit coupling.", "The remaining notes are on the crystal's structure and ground state.", "In our tests on compounds of Rh, Ir, Pd, Pt or Au with oxygen or a halogen, the gap in r²SCAN was typically 30 to 50% narrower than HSE06's, which may itself be too wide.", "With spin–orbit coupling a gap in r²SCAN is usually too narrow, so it needn't be nearer the real one than the gap without."], "caution": "Some of these results are doubtful; see the notes after them.", "structure": {"cell": {"a": 4.29, "b": 5.083, "c": 5.957, "alpha": 93.4, "beta": 101.71, "gamma": 109.5}, "sites": [["Ca", "1a", 0, 0, 0], ["Au", "1g", 0, 0.5, 0.5], ["F", "1d", 0.5, 0, 0], ["F", "2i", 0.1045, 0.3839, 0.7992], ["F", "2i", 0.2023, 0.2574, 0.3706]], "relaxed_in": "r²SCAN", "starting_structure": "a calculated one, made by putting other elements into a structure from the Materials Project or the Crystallography Open Database and relaxing it with the learned potential PET-OMat"}, "values": {"infrared_active_lines": 12, "strongest_line_cm-1": 595, "its_intensity_km_per_mol": 391, "total_intensity_km_per_mol": 1568, "highest_polar_longitudinal_frequency_cm-1": 657, "lines": [{"frequency_cm-1": 62, "symmetry": "Au", "relative_intensity": 11, "raman_active": false, "kinetic_energy": "F 92%"}, {"frequency_cm-1": 80, "symmetry": "Ag", "relative_intensity": null, "raman_active": true, "kinetic_energy": "F 100%", "motion": "turns AuF₄ groups"}, {"frequency_cm-1": 81, "symmetry": "Au", "relative_intensity": 2, "raman_active": false, "kinetic_energy": "Ca 57%, F 28%, Au 15%"}, {"frequency_cm-1": 105, "symmetry": "Au", "relative_intensity": 11, "raman_active": false, "kinetic_energy": "F 92%"}, {"frequency_cm-1": 122, "symmetry": "Ag", "relative_intensity": null, "raman_active": true, "kinetic_energy": "F 100%", "motion": "turns AuF₄ groups"}, {"frequency_cm-1": 166, "symmetry": "Au", "relative_intensity": 27, "raman_active": false, "kinetic_energy": "Ca 74%"}, {"frequency_cm-1": 179, "symmetry": "Ag", "relative_intensity": null, "raman_active": true, "kinetic_energy": "F 100%", "motion": "turns AuF₄ groups"}, {"frequency_cm-1": 188, "symmetry": "Au", "relative_intensity": 22, "raman_active": false, "kinetic_energy": "F 53%, Ca 44%"}, {"frequency_cm-1": 219, "symmetry": "Au", "relative_intensity": 8, "raman_active": false, "kinetic_energy": "F 72%", "motion": "bends AuF₄ groups"}, {"frequency_cm-1": 227, "symmetry": "Au", "relative_intensity": 10, "raman_active": false, "kinetic_energy": "F 81%", "motion": "bends AuF₄ groups"}, {"frequency_cm-1": 245, "symmetry": "Ag", "relative_intensity": null, "raman_active": true, "kinetic_energy": "F 100%", "motion": "bends AuF₄ groups"}, {"frequency_cm-1": 274, "symmetry": "Au", "relative_intensity": 18, "raman_active": false, "kinetic_energy": "F 68%, Ca 23%", "motion": "bends AuF₄ groups"}, {"frequency_cm-1": 300, "symmetry": "Au", "relative_intensity": 23, "raman_active": false, "kinetic_energy": "F 78%, Ca 17%", "motion": "bends AuF₄ groups"}, {"frequency_cm-1": 473, "symmetry": "Au", "relative_intensity": 89, "raman_active": false, "kinetic_energy": "F 70%, Ca 30%"}, {"frequency_cm-1": 558, "symmetry": "Ag", "relative_intensity": null, "raman_active": true, "kinetic_energy": "F 100%", "motion": "stretches Au–F antisymmetrically"}, {"frequency_cm-1": 575, "symmetry": "Au", "relative_intensity": 79, "raman_active": false, "kinetic_energy": "F 83%, Au 17%", "motion": "stretches Au–F antisymmetrically"}, {"frequency_cm-1": 595, "symmetry": "Au", "relative_intensity": 100, "raman_active": false, "kinetic_energy": "F 83%, Au 16%", "motion": "stretches Au–F antisymmetrically"}, {"frequency_cm-1": 604, "symmetry": "Ag", "relative_intensity": null, "raman_active": true, "kinetic_energy": "F 100%", "motion": "stretches Au–F"}]}, "ground_state": {"method": "r²SCAN", "program": "dft", "energy_above_hull_meV_per_atom": 68, "magnetic_order": "none"}, "notes_on_the_results": {"notes": ["The second strongest line, at 473 cm⁻¹, is 89% as strong as the strongest, so a small error could make them change places.", "The Born charges, as means over directions and each element's atoms, are 2.56 for Ca, 2.20 for Au and −0.95 for F. A line's dipole needn't follow from the mean Born charges, since their principal values run from 0.92 to 2.87 for Au and from −1.91 to −0.36 for F."]}, "run_times": {"this_property": ["r²SCAN DFPT Γ-point phonons, permittivity and Born charges with their ground state (7 atoms, 80 k-points, further k-points of its own for the field's response): 21 s on 16 vCPUs (Intel Xeon)."]}}